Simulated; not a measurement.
{"formula": "BaNi(PO4)2", "space_group": "P-3", "property": "phonon spectrum", "method": {"name": "harmonic phonons by finite displacements in r²SCAN+U", "program": "The DFT code for the forces and phonopy 4.13 for the interpolation, with our own scripts for the force constants and sums", "known_error": "In our tests of r²SCAN on insulators without moments, the highest optical frequency at Γ, without any longitudinal shift, was typically 1.3% from the measured one (91 crystals) and the entropy at 298 K 1.2% (62), with nine in ten within about 6 and 4%, but one soft polar mode was 30% too low."}, "notes": ["The force constants are from frozen waves at 4 distinct wavevectors, on a superlattice that is at least 9 Å across.", "The LO–TO splitting is from Born charges and ε∞ found by perturbation theory with r²SCAN+U.", "On a superlattice under 10 Å across the displacements may be off by 5% or more, since it has few of the long waves on which they rest.", "The sums over the modes are given whether or not the crystal survives to each temperature, and leave out anharmonicity and thermal expansion.", "An instability between the calculated wavevectors could be missed, as could a weak one to a uniform strain.", "The Debye temperature is that of a Debye spectrum with the same mean frequency, and can lie far from the usual one, which rests on the sound waves.", "The dispersion's lines are in the reciprocal axes of the conventional cell, and run from Γ up to the wave that doubles the primitive cell. A point with * is interpolated, which is least sure for the lowest branches, and can make a real mode imaginary. At ζ = 0 the longitudinal modes have their shift for that direction. On a superlattice under 10 Å across, a low mode with * can be off by half or more, as one was in our test of HfVGe.", "The remaining notes are on the crystal's structure and ground state.", "In a compound of low-spin Fe, Co or Ni without moments, the gap in r²SCAN+U can be too wide as well as too narrow."], "caution": "The crystal's structure or ground state is in some doubt; see the notes after the results.", "structure": {"cell": {"a": 4.729, "c": 7.613}, "sites": [["Ba", "1a", 0, 0, 0], ["Ni", "1b", 0, 0, 0.5], ["P", "2d", "1/3", "2/3", 0.2959], ["O", "2d", "1/3", "2/3", 0.0956], ["O", "6g", 0.0427, 0.3326, 0.3522]], "relaxed_in": "r²SCAN+U (U = 2.4 eV on Ni)", "starting_structure": "a calculated one from the Alexandria database"}, "values": {"has_imaginary_modes": false, "highest_frequency_cm-1": 1091, "optical_frequencies_at_gamma_cm-1": [97, 97, 109, 156, 156, 198, 198, 252, 262, 262, 320, 333, 333, 369, 428, 428, 440, 462, 462, 511, 530, 578, 578, 620, 620, 948, 948, 961, 962, 1019, 1019, 1035, 1091], "frequencies_at_zone_boundary_cm-1": {"A": [70, 70, 71, 71, 86, 114, 151, 151, 218, 218, 239, 239, 257, 323, 348, 348, 368, 421, 421, 440, 464, 464, 510, 536, 577, 577, 621, 621, 948, 948, 961, 968, 1019, 1019, 1089, 1090], "M": [74, 79, 106, 124, 153, 155, 174, 205, 210, 225, 254, 267, 286, 293, 331, 350, 352, 384, 403, 423, 424, 474, 494, 528, 576, 619, 645, 654, 951, 956, 960, 966, 1022, 1050, 1055, 1087], "L": [75, 82, 108, 122, 149, 153, 179, 205, 210, 224, 254, 268, 290, 293, 329, 350, 356, 385, 403, 410, 431, 480, 493, 529, 575, 612, 645, 656, 951, 956, 960, 966, 1021, 1051, 1053, 1084]}, "dispersion_cm-1": {"(ζ, 0, 0)": {"ζ = 0": [0, 0, 0, 97, 103, 109, 156, 156, 198, 202, 252, 262, 262, 320, 333, 369, 369, 428, 428, 440, 462, 474, 511, 530, 578, 578, 620, 639, 948, 961, 962, 1019, 1019, 1035, 1075, 1091], "ζ = 1/4*": [65, 67, 92, 102, 123, 153, 159, 172, 216, 220, 234, 254, 261, 324, 328, 362, 375, 397, 417, 429, 444, 464, 506, 522, 574, 611, 636, 645, 945, 952, 962, 1003, 1020, 1040, 1069, 1091], "ζ = 1/2": [74, 79, 106, 124, 153, 155, 174, 205, 210, 225, 254, 267, 286, 293, 331, 350, 352, 384, 403, 423, 424, 474, 494, 528, 576, 619, 645, 654, 951, 956, 960, 966, 1022, 1050, 1055, 1087]}, "(ζ, ζ, 0)": {"ζ = 0": [0, 0, 0, 97, 103, 109, 156, 156, 198, 202, 252, 262, 262, 320, 333, 369, 369, 428, 428, 440, 462, 474, 511, 530, 578, 578, 620, 639, 948, 961, 962, 1019, 1019, 1035, 1075, 1091], "ζ = 1/3*": [73, 98, 98, 120, 167, 167, 200, 200, 214, 246, 246, 267, 277, 281, 281, 355, 399, 399, 399, 414, 414, 446, 510, 510, 597, 637, 637, 642, 947, 947, 964, 1003, 1003, 1052, 1052, 1071], "ζ = 1/2": [74, 79, 106, 124, 153, 155, 174, 205, 210, 225, 254, 267, 286, 293, 331, 350, 352, 384, 403, 423, 424, 474, 494, 528, 576, 619, 645, 654, 951, 956, 960, 966, 1022, 1050, 1055, 1087]}, "(0, 0, ζ)": {"ζ = 0": [0, 0, 0, 97, 97, 152, 156, 156, 198, 198, 252, 262, 262, 321, 333, 333, 369, 428, 428, 440, 462, 462, 511, 535, 578, 578, 620, 620, 948, 948, 962, 968, 1019, 1019, 1089, 1091], "ζ = 1/4*": [39, 39, 51, 90, 90, 139, 153, 153, 206, 206, 252, 252, 254, 322, 341, 341, 369, 424, 424, 440, 463, 463, 511, 535, 578, 578, 621, 621, 948, 948, 961, 968, 1019, 1019, 1089, 1091], "ζ = 1/2": [70, 70, 71, 71, 86, 114, 151, 151, 218, 218, 239, 239, 257, 323, 348, 348, 368, 421, 421, 440, 464, 464, 510, 536, 577, 577, 621, 621, 948, 948, 961, 968, 1019, 1019, 1089, 1090]}}, "density_of_states": {"bin_width_cm-1": 100, "percent_of_modes": [8, 14, 16, 12, 13, 7, 8, 0, 0, 10, 12]}, "mean_frequency_cm-1": 479, "mean_frequency_by_element_cm-1": {"Ba": 91, "Ni": 362, "P": 610, "O": 510}, "debye_temperature_of_the_mean_frequency_K": 920, "widest_gap_cm-1": 281, "branch_groups": [{"branches": 22, "range_cm-1": [0, 480], "kinetic_energy_percent": {"O": 64, "Ba": 14, "P": 12, "Ni": 11}}, {"branches": 2, "range_cm-1": [493, 536], "kinetic_energy_percent": {"O": 79, "P": 13}}, {"branches": 4, "range_cm-1": [572, 661], "kinetic_energy_percent": {"O": 65, "P": 25}}, {"branches": 8, "range_cm-1": [942, 1091], "kinetic_energy_percent": {"O": 73, "P": 27}}], "zero_point_energy_meV_per_atom": 89.2, "vibrational_free_energy_meV_per_atom": {"50 K": 89, "100 K": 88, "200 K": 80, "298 K": 66, "600 K": -8, "1000 K": -158}, "vibrational_entropy_J_per_K_mol_atoms": {"50 K": 1.1, "100 K": 4.1, "200 K": 10.6, "298 K": 16.4, "600 K": 29.9, "1000 K": 41.5}, "isochoric_heat_capacity_J_per_K_mol_atoms": {"50 K": 2.5, "100 K": 6.5, "200 K": 12.6, "298 K": 16.4, "600 K": 21.7, "1000 K": 23.6}, "isochoric_specific_heat_at_298_K_J_per_g_K": 0.51, "mean_on_site_force_constant_N_per_m": {"Ba": 78, "Ni": 553, "P": 896, "O": 336}, "rms_displacement_along_one_axis_at_298_K_Å": {"Ba": 0.09, "Ni": 0.059, "P": 0.064, "O": 0.086}, "rms_displacement_along_one_axis_at_0_K_Å": {"Ba": 0.038, "Ni": 0.033, "P": 0.039, "O": 0.056}, "rms_displacement_by_axis_at_298_K_Å": {"Ba": {"c": 0.097, "perpendicular to c": 0.086}, "Ni": {"c": 0.066, "perpendicular to c": 0.054}, "P": {"c": 0.07, "perpendicular to c": 0.061}, "O": {"c": 0.096, "perpendicular to c": 0.081}}}, "ground_state": {"method": "r²SCAN+U", "program": "dft", "energy_above_hull_meV_per_atom": 119, "magnetic_order": "none", "kind_of_order_is_decided_in_this_method": false}, "notes_on_the_results": {"notes": ["The optical frequencies at Γ are without the shift of the longitudinal modes, which takes none above the highest.", "The zone's boundary is listed only where a wave doubles the cell. The softest mode there has 90% of its kinetic energy on Ba, and moves the atoms mostly perpendicular to c. Ba moves furthest.", "The remaining notes are on the crystal's structure and ground state.", "A rougher run with a net moment of 2 μB held in the primitive cell lay 105 meV per atom lower, so a state with moments probably lies lower."]}, "run_times": {"this_property": ["r²SCAN+U single point (12 atoms, 192 k-points): 25 s on 4 vCPUs (Intel Xeon).", "r²SCAN+U single point, 59 runs: from 6 s (12 atoms, 192 k-points) to 48 s (24 atoms, 96 k-points) on 16 vCPUs, summing to 23 min.", "r²SCAN+U DFPT permittivity and Born charges with their ground state (12 atoms, 150 k-points, further k-points of its own for the field's response): 25 s on 16 vCPUs (AMD EPYC).", "phonopy, phonon spectrum and thermal properties from given force constants (12 atoms): 15 s on 4 vCPUs (Intel Xeon).", "phonopy, phonon density of states from given force constants (12 atoms): 7 s on 4 vCPUs (Intel Xeon).", "phonopy, phonon dispersion from given force constants (12 atoms): 1 s on 4 vCPUs (Intel Xeon).", "Together these used 6.3 vCPU-hours."]}}